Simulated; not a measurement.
{"material": "amorphous Al₁O₁.₀₉N₀.₂₇ on InGaAs₂", "family": "amorphous insulators on silicon, germanium and other cubic channels", "design": {"channel": "InGaAs2", "host": "Al", "guest": null, "share": 0.4, "nitrogen": 0.2}, "what": "one periodic stack of amorphous Al₁O₁.₀₉N₀.₂₇ and InGaAs₂(001), with two interfaces", "formula": "Al75Ga24In24As40N23O90", "method": "A stack is periodic, with two abrupt interfaces on InGaAs₂(001), and has no native oxide, interlayer, hydrogen or fixed charge. Both of the channel's faces end in Ga and In. The insulator has just enough extra anions to take the electrons of the faces' cut bonds. The channel is an unstrained, ordered cell of eight atoms, and not a random alloy. The insulator was melted and quenched between the faces by the learned potential PET-MAD, with every mass set to 25 u, under restraints that keep the channel whole, its back bonds free of anions, the anions apart and the film unpolarised. Then r²SCAN relaxed it for up to about eight steps at one k-point, with the channel's inner planes held, and lined up the two sides by the potentials at their atoms. The insulator's edges are medians over 6 cells of the glass alone, which PET-MAD quenched and r²SCAN relaxed. They are from PBE0 with 1/ε∞ of exact exchange, in one snapshot of PET-MAD's zero-point and 300 K vibrations. The channel's edges are HSE06's at r²SCAN's lattice, with the valence edge raised as spin–orbit coupling raises r²SCAN's. The code is our DFT code, but for the channel's lattice and spin–orbit shift and the glass's ε∞, which are VASP's.", "check_against_measurements": {"summary": "This method failed its check, against internal photoemission from one group on 12 channels and photoemission from seven groups on silicon. Between channels, a change in the insulator's conduction edge over the channel's valence edge was 0.68 eV off (root mean square), where 0.5 was allowed and predicting no change gives 0.70. A change of insulator was 0.69 eV off for electrons, against 0.64, and 0.87 for holes, against 0.92. Without silica, both were about twice as far off as predicting no change. Against internal photoemission, the conduction edges of insulators other than silica lay 0.5 eV too low on silicon, on average, and 0.5 eV too high on germanium. Barriers for holes were 0.7 eV too high on average, and Al₂O₃'s and HfO₂'s on silicon 0.9 to 2.3 eV too high. Nine of the alloy channels weren't compared, SiGe among them. The channel's gap, which the barrier for electrons subtracts, is unchecked, as are the density, the permittivity and the bonds.", "properties": {}}, "caveats": ["The potential feels no long-range field, and it sets where the ions near the interface end up, and so the interface's dipole. Melting eight pairs again in r²SCAN moved their mean barriers by up to 0.7 eV, and the standard errors leave that out.", "A stack has a gap if r²SCAN gives it over 0.3 eV at its one k-point. The others are averaged in, and the mean is unsound if they are the majority.", "By our own rule, a cell is partly crystallised if its cations' strongest Bragg peak is over half a perfect crystal's. Glassy ones have 0.15 to 0.4 of it, and some lie between.", "The hybrid's gaps of these glasses can miss those of real films by about 2 eV either way. Silica's is 9.9 eV against a measured 8.9 (Afanas'ev and Stesmans, 2000)."], "against_photoemission": "This very pair wasn't compared. In the check's Al₂O₃ on InGaAs₂, the insulator's conduction edge over the channel's valence edge is 0.27 eV below one group's measured value, and the barrier for holes is 1.33 eV above what follows from that group's gap of the insulator. Nitrogen moves the valence edge, and this design may miss by another amount.", "this_stack": {"electron_barrier_ev": 2.417, "hole_barrier_ev": 2.984, "r2scan_gap_at_one_k_point_ev": 0.183}, "mean_of_all_stacks": {"electron_barrier_ev": 2.731, "hole_barrier_ev": 2.672, "percent_with_a_gap": 90.0}, "partly_crystallised": false, "strongest_bragg_peak_of_the_cations": 0.215, "mean_atom_of_the_channel_faces": {"bonds_to_insulator_anions": 2.125, "bonds_to_insulator_cations": 0.312, "bonds_along_the_face": 0.0, "share_with_under_four_bonds": 0.125}, "largest_force_left_ev_angstrom": 0.393, "quench_ps": 13.8, "structure_from_learned_potential": {"lattice_angstrom": [[11.782, 0.0, 0.0], [0.0, 11.782, 0.0], [0.0, 0.0, 33.015]], "sites_fractional": [["Ga", 0.031, 0.0351, 0.4212], ["In", 0.2311, 0.2553, 0.4459], ["Ga", 0.9757, 0.4815, 0.4355], ["In", 0.2527, 0.768, 0.4407], ["Ga", 0.5548, 0.0257, 0.4463], ["In", 0.7481, 0.2749, 0.4444], ["Ga", 0.4387, 0.489, 0.4629], ["In", 0.7214, 0.712, 0.4696], ["As", 0.1159, 0.3768, 0.3942], ["As", 0.3958, 0.1344, 0.4061], ["As", 0.1079, 0.8632, 0.3935], ["As", 0.3894, 0.6281, 0.4052], ["As", 0.5934, 0.3865, 0.4053], ["As", 0.8727, 0.1361, 0.395], ["As", 0.6286, 0.863, 0.407], ["As", 0.8652, 0.6323, 0.4043], ["Ga", 0.9999, 0.2507, 0.3536], ["In", 0.2581, 0.0083, 0.3598], ["Ga", 0.9871, 0.7365, 0.3551], ["In", 0.2576, 0.5063, 0.3572], ["Ga", 0.5028, 0.2525, 0.3581], ["In", 0.7448, 0.9915, 0.3573], ["Ga", 0.5055, 0.7551, 0.3592], ["In", 0.7415, 0.4972, 0.3589], ["As", 0.1151, 0.125, 0.3122], ["As", 0.385, 0.375, 0.3122], ["As", 0.1151, 0.625, 0.3122], ["As", 0.385, 0.875, 0.3122], ["As", 0.6151, 0.125, 0.3122], ["As", 0.885, 0.375, 0.3122], ["As", 0.6151, 0.625, 0.3122], ["As", 0.885, 0.875, 0.3122], ["Ga", 0.0, 0.0, 0.2676], ["In", 0.25, 0.25, 0.2676], ["Ga", 0.0, 0.5, 0.2676], ["In", 0.25, 0.75, 0.2676], ["Ga", 0.5, 0.0, 0.2676], ["In", 0.75, 0.25, 0.2676], ["Ga", 0.5, 0.5, 0.2676], ["In", 0.75, 0.75, 0.2676], ["As", 0.1151, 0.375, 0.223], ["As", 0.385, 0.125, 0.223], ["As", 0.1151, 0.875, 0.223], ["As", 0.385, 0.625, 0.223], ["As", 0.6151, 0.375, 0.223], ["As", 0.885, 0.125, 0.223], ["As", 0.6151, 0.875, 0.223], ["As", 0.885, 0.625, 0.223], ["Ga", 0.0, 0.25, 0.1784], ["In", 0.25, 0.0, 0.1784], ["Ga", 0.0, 0.75, 0.1784], ["In", 0.25, 0.5, 0.1784], ["Ga", 0.5, 0.25, 0.1784], ["In", 0.75, 0.0, 0.1784], ["Ga", 0.5, 0.75, 0.1784], ["In", 0.75, 0.5, 0.1784], ["As", 0.1151, 0.125, 0.1338], ["As", 0.385, 0.375, 0.1338], ["As", 0.1151, 0.625, 0.1338], ["As", 0.385, 0.875, 0.1338], ["As", 0.6151, 0.125, 0.1338], ["As", 0.885, 0.375, 0.1338], ["As", 0.6151, 0.625, 0.1338], ["As", 0.885, 0.875, 0.1338], ["Ga", 0.0082, 0.9945, 0.0898], ["In", 0.2443, 0.2559, 0.0852], ["Ga", 0.9956, 0.5053, 0.0874], ["In", 0.2518, 0.7457, 0.0897], ["Ga", 0.5004, 0.0075, 0.0908], ["In", 0.7502, 0.2501, 0.0877], ["Ga", 0.4976, 0.4949, 0.0885], ["In", 0.7492, 0.7526, 0.0922], ["As", 0.1029, 0.3834, 0.0379], ["As", 0.4003, 0.1342, 0.0426], ["As", 0.1416, 0.8891, 0.0452], ["As", 0.3678, 0.6057, 0.0447], ["As", 0.6275, 0.3897, 0.0416], ["As", 0.8837, 0.1106, 0.0462], ["As", 0.6254, 0.8888, 0.0485], ["As", 0.8857, 0.6469, 0.045], ["Ga", 0.9681, 0.2516, 0.0009], ["In", 0.3175, 0.9769, 0.9968], ["Ga", 0.0112, 0.7834, 0.0025], ["In", 0.1985, 0.5365, 0.9842], ["Ga", 0.516, 0.2658, 0.9975], ["In", 0.7924, 0.958, 0.9967], ["Ga", 0.505, 0.745, 0.0203], ["In", 0.7232, 0.5601, 0.0001], ["Al", 0.0707, 0.0999, 0.6717], ["N", 0.2869, 0.8691, 0.49], ["O", 0.0576, 0.9161, 0.8146], ["O", 0.4202, 0.1274, 0.8111], ["Al", 0.1078, 0.9498, 0.761], ["Al", 0.9523, 0.3897, 0.8563], ["Al", 0.7553, 0.516, 0.9035], ["O", 0.5219, 0.6737, 0.6786], ["O", 0.6118, 0.7919, 0.8368], ["Al", 0.5743, 0.7141, 0.6251], ["O", 0.4649, 0.8191, 0.7497], ["Al", 0.8426, 0.675, 0.6074], ["O", 0.9362, 0.3533, 0.5439], ["O", 0.2175, 0.406, 0.6305], ["Al", 0.4539, 0.5608, 0.5556], ["Al", 0.2868, 0.5221, 0.7477], ["O", 0.6979, 0.3619, 0.9097], ["O", 0.0083, 0.3818, 0.6563], ["N", 0.0087, 0.2719, 0.8821], ["O", 0.7372, 0.6741, 0.7238], ["Al", 0.2722, 0.0825, 0.9125], ["O", 0.5678, 0.3161, 0.8251], ["Al", 0.7433, 0.9432, 0.6845], ["O", 0.6733, 0.1223, 0.4628], ["Al", 0.1995, 0.899, 0.6787], ["O", 0.8396, 0.295, 0.9755], ["O", 0.7305, 0.335, 0.5046], ["Al", 0.7494, 0.2448, 0.9395], ["Al", 0.4735, 0.7475, 0.8016], ["Al", 0.1962, 0.1773, 0.5375], ["O", 0.3613, 0.4648, 0.5814], ["O", 0.3049, 0.2402, 0.5696], ["Al", 0.7222, 0.5958, 0.7716], ["Al", 0.3364, 0.7489, 0.5945], ["O", 0.6446, 0.1905, 0.6302], ["Al", 0.1849, 0.6762, 0.8195], ["O", 0.6515, 0.4531, 0.759], ["Al", 0.9111, 0.9717, 0.8115], ["O", 0.1258, 0.7714, 0.6663], ["O", 0.0358, 0.9901, 0.6319], ["O", 0.0325, 0.6603, 0.8201], ["Al", 0.4403, 0.1446, 0.7584], ["O", 0.5311, 0.0298, 0.7499], ["O", 0.9648, 0.0257, 0.7616], ["Al", 0.4212, 0.1587, 0.5471], ["Al", 0.1315, 0.6725, 0.7153], ["Al", 0.2018, 0.6189, 0.8983], ["N", 0.0208, 0.9931, 0.8961], ["Al", 0.3829, 0.2984, 0.7055], ["O", 0.6349, 0.5169, 0.8674], ["O", 0.0533, 0.1851, 0.9579], ["N", 0.9493, 0.901, 0.9665], ["Al", 0.0007, 0.5762, 0.7759], ["O", 0.4224, 0.4243, 0.878], ["Al", 0.1335, 0.9161, 0.8632], ["O", 0.7847, 0.9942, 0.6342], ["N", 0.939, 0.1604, 0.6835], ["O", 0.3129, 0.7233, 0.7943], ["O", 0.8068, 0.1251, 0.9092], ["Al", 0.3339, 0.338, 0.6084], ["O", 0.8904, 0.6198, 0.6571], ["O", 0.4893, 0.2871, 0.7446], ["Al", 0.8946, 0.3752, 0.7838], ["Al", 0.6729, 0.0193, 0.7666], ["N", 0.7507, 0.1334, 0.5505], ["O", 0.8573, 0.4911, 0.7536], ["Al", 0.5449, 0.1592, 0.8403], ["N", 0.1137, 0.4853, 0.9252], ["O", 0.1115, 0.5287, 0.693], ["N", 0.5174, 0.778, 0.9066], ["O", 0.9173, 0.3292, 0.4514], ["Al", 0.1805, 0.5179, 0.4987], ["O", 0.4649, 0.6383, 0.8414], ["Al", 0.0913, 0.7414, 0.6143], ["O", 0.5465, 0.6084, 0.5913], ["Al", 0.3342, 0.9985, 0.8205], ["Al", 0.5325, 0.1116, 0.9226], ["N", 0.8295, 0.2567, 0.7574], ["O", 0.2502, 0.2432, 0.912], ["O", 0.1585, 0.5791, 0.7682], ["O", 0.9546, 0.7125, 0.9009], ["O", 0.5003, 0.232, 0.8898], ["O", 0.7515, 0.0502, 0.7222], ["O", 0.836, 0.5358, 0.95], ["Al", 0.3067, 0.124, 0.6701], ["O", 0.2397, 0.5594, 0.8503], ["O", 0.3078, 0.6355, 0.9356], ["O", 0.4265, 0.3398, 0.9616], ["O", 0.7185, 0.6727, 0.9028], ["O", 0.009, 0.438, 0.8073], ["O", 0.1978, 0.0087, 0.9519], ["Al", 0.3787, 0.5203, 0.8395], ["Al", 0.8666, 0.706, 0.7008], ["O", 0.1547, 0.8084, 0.7418], ["O", 0.3532, 0.6777, 0.5479], ["O", 0.4589, 0.078, 0.5913], ["Al", 0.8842, 0.125, 0.7311], ["O", 0.0862, 0.5933, 0.6151], ["Al", 0.6342, 0.1201, 0.5154], ["O", 0.1269, 0.0693, 0.5595], ["N", 0.1921, 0.8162, 0.5791], ["O", 0.3011, 0.644, 0.7152], ["N", 0.4037, 0.2629, 0.6513], ["O", 0.2884, 0.438, 0.4725], ["O", 0.1893, 0.6648, 0.4903], ["Al", 0.9764, 0.5821, 0.9345], ["N", 0.03, 0.4894, 0.4889], ["O", 0.3146, 0.1202, 0.5101], ["Al", 0.0083, 0.5306, 0.6549], ["O", 0.1308, 0.0037, 0.7082], ["Al", 0.0513, 0.0264, 0.9501], ["O", 0.8656, 0.8523, 0.6842], ["O", 0.4024, 0.0682, 0.9394], ["Al", 0.8944, 0.2876, 0.6595], ["Al", 0.7549, 0.8072, 0.8242], ["O", 0.1747, 0.759, 0.8699], ["Al", 0.7377, 0.9931, 0.893], ["O", 0.5793, 0.6614, 0.7719], ["Al", 0.6041, 0.3768, 0.529], ["Al", 0.7557, 0.3838, 0.727], ["Al", 0.5766, 0.3802, 0.8747], ["N", 0.5177, 0.494, 0.5108], ["O", 0.889, 0.5834, 0.5699], ["Al", 0.9889, 0.5029, 0.5452], ["Al", 0.1547, 0.9721, 0.5955], ["Al", 0.3823, 0.3154, 0.9132], ["N", 0.4489, 0.8163, 0.6214], ["N", 0.8317, 0.8949, 0.8627], ["O", 0.2765, 0.3983, 0.7156], ["Al", 0.5904, 0.6638, 0.87], ["N", 0.8041, 0.664, 0.8129], ["O", 0.8386, 0.2516, 0.6101], ["Al", 0.788, 0.208, 0.8094], ["N", 0.5902, 0.6762, 0.9774], ["N", 0.7634, 0.3692, 0.6742], ["N", 0.2565, 0.9974, 0.6374], ["O", 0.3317, 0.162, 0.723], ["Al", 0.2408, 0.7648, 0.5257], ["Al", 0.9117, 0.9085, 0.6359], ["O", 0.719, 0.7429, 0.6223], ["O", 0.1741, 0.2125, 0.67], ["Al", 0.4847, 0.9337, 0.7099], ["O", 0.0614, 0.6606, 0.9717], ["Al", 0.9272, 0.8629, 0.9082], ["O", 0.1552, 0.0949, 0.4405], ["O", 0.6203, 0.1774, 0.9597], ["O", 0.6811, 0.3764, 0.5769], ["N", 0.4624, 0.0387, 0.6703], ["O", 0.9481, 0.7909, 0.6061], ["Al", 0.6506, 0.7672, 0.9371], ["Al", 0.4099, 0.9629, 0.6253], ["Al", 0.3694, 0.9889, 0.4955], ["O", 0.6624, 0.1282, 0.8048], ["Al", 0.5287, 0.3922, 0.7802], ["O", 0.4336, 0.8886, 0.8268], ["Al", 0.3056, 0.8165, 0.7518], ["O", 0.3365, 0.8499, 0.6963], ["Al", 0.7582, 0.1169, 0.6038], ["Al", 0.9127, 0.6535, 0.8521], ["O", 0.9813, 0.6711, 0.7328], ["Al", 0.5074, 0.1519, 0.6375], ["O", 0.8847, 0.1115, 0.8315], ["Al", 0.1551, 0.3737, 0.6769], ["O", 0.8965, 0.5162, 0.8779], ["O", 0.8249, 0.3398, 0.8309], ["Al", 0.2239, 0.5287, 0.5999], ["O", 0.128, 0.2625, 0.5018], ["Al", 0.9462, 0.1316, 0.881], ["Al", 0.5917, 0.7274, 0.7228], ["O", 0.3975, 0.8222, 0.9843], ["Al", 0.1096, 0.3072, 0.9202], ["O", 0.3942, 0.4717, 0.7866], ["N", 0.5164, 0.0163, 0.5034], ["Al", 0.7999, 0.2865, 0.5522], ["N", 0.5888, 0.0313, 0.8784], ["O", 0.3001, 0.6417, 0.6297], ["O", 0.2658, 0.9607, 0.7744], ["O", 0.7183, 0.905, 0.9388], ["Al", 0.7035, 0.3304, 0.6265], ["Al", 0.9995, 0.335, 0.4958], ["O", 0.768, 0.919, 0.7877], ["Al", 0.5242, 0.8889, 0.8681], ["O", 0.6227, 0.8692, 0.701], ["Al", 0.4249, 0.7235, 0.9453], ["Al", 0.3747, 0.705, 0.6721], ["N", 0.2528, 0.0129, 0.8651], ["O", 0.1481, 0.5067, 0.5521], ["O", 0.5348, 0.2398, 0.5305]]}, "structure_after_r2scan": {"lattice_angstrom": [[11.782, 0.0, 0.0], [0.0, 11.782, 0.0], [0.0, 0.0, 33.015]], "sites_fractional": [["Ga", 0.0276, 0.0311, 0.4228], ["In", 0.2301, 0.2503, 0.4478], ["Ga", 0.9719, 0.4787, 0.438], ["In", 0.2499, 0.7629, 0.4414], ["Ga", 0.5603, 0.0146, 0.4483], ["In", 0.7463, 0.2704, 0.4454], ["Ga", 0.4398, 0.4815, 0.4618], ["In", 0.6651, 0.6407, 0.5047], ["As", 0.1166, 0.3763, 0.3952], ["As", 0.3943, 0.128, 0.4063], ["As", 0.1066, 0.8613, 0.3944], ["As", 0.3917, 0.6272, 0.4059], ["As", 0.5917, 0.3843, 0.4063], ["As", 0.8721, 0.1346, 0.3958], ["As", 0.6328, 0.859, 0.4047], ["As", 0.8668, 0.6327, 0.4042], ["Ga", 0.9993, 0.2498, 0.3546], ["In", 0.2556, 0.0041, 0.3602], ["Ga", 0.9863, 0.7364, 0.3552], ["In", 0.2577, 0.5075, 0.3579], ["Ga", 0.5011, 0.25, 0.3589], ["In", 0.7453, 0.9921, 0.3568], ["Ga", 0.5063, 0.7528, 0.3588], ["In", 0.7414, 0.4989, 0.36], ["As", 0.1151, 0.125, 0.3122], ["As", 0.385, 0.375, 0.3122], ["As", 0.1151, 0.625, 0.3122], ["As", 0.385, 0.875, 0.3122], ["As", 0.6151, 0.125, 0.3122], ["As", 0.885, 0.375, 0.3122], ["As", 0.6151, 0.625, 0.3122], ["As", 0.885, 0.875, 0.3122], ["Ga", 0.0, 0.0, 0.2676], ["In", 0.25, 0.25, 0.2676], ["Ga", 0.0, 0.5, 0.2676], ["In", 0.25, 0.75, 0.2676], ["Ga", 0.5, 0.0, 0.2676], ["In", 0.75, 0.25, 0.2676], ["Ga", 0.5, 0.5, 0.2676], ["In", 0.75, 0.75, 0.2676], ["As", 0.1151, 0.375, 0.223], ["As", 0.385, 0.125, 0.223], ["As", 0.1151, 0.875, 0.223], ["As", 0.385, 0.625, 0.223], ["As", 0.6151, 0.375, 0.223], ["As", 0.885, 0.125, 0.223], ["As", 0.6151, 0.875, 0.223], ["As", 0.885, 0.625, 0.223], ["Ga", 0.0, 0.25, 0.1784], ["In", 0.25, 0.0, 0.1784], ["Ga", 0.0, 0.75, 0.1784], ["In", 0.25, 0.5, 0.1784], ["Ga", 0.5, 0.25, 0.1784], ["In", 0.75, 0.0, 0.1784], ["Ga", 0.5, 0.75, 0.1784], ["In", 0.75, 0.5, 0.1784], ["As", 0.1151, 0.125, 0.1338], ["As", 0.385, 0.375, 0.1338], ["As", 0.1151, 0.625, 0.1338], ["As", 0.385, 0.875, 0.1338], ["As", 0.6151, 0.125, 0.1338], ["As", 0.885, 0.375, 0.1338], ["As", 0.6151, 0.625, 0.1338], ["As", 0.885, 0.875, 0.1338], ["Ga", 0.008, 0.9936, 0.09], ["In", 0.244, 0.2558, 0.0853], ["Ga", 0.9977, 0.5033, 0.088], ["In", 0.2539, 0.7431, 0.0894], ["Ga", 0.4997, 0.0079, 0.0909], ["In", 0.7506, 0.2484, 0.0878], ["Ga", 0.4973, 0.494, 0.0878], ["In", 0.7463, 0.7551, 0.0917], ["As", 0.0997, 0.3783, 0.0379], ["As", 0.3991, 0.1351, 0.0434], ["As", 0.1387, 0.8855, 0.0455], ["As", 0.3651, 0.6009, 0.0431], ["As", 0.6275, 0.386, 0.042], ["As", 0.8786, 0.1032, 0.0466], ["As", 0.6174, 0.8872, 0.0478], ["As", 0.8896, 0.645, 0.0476], ["Ga", 0.964, 0.2427, 0.0018], ["In", 0.312, 0.9764, 0.9993], ["Ga", 0.0072, 0.7775, 0.0031], ["In", 0.1926, 0.5317, 0.9846], ["Ga", 0.5162, 0.2615, 0.9976], ["In", 0.7867, 0.949, 0.9967], ["Ga", 0.505, 0.7361, 0.0179], ["In", 0.733, 0.5528, 0.0031], ["Al", 0.0669, 0.0903, 0.6727], ["N", 0.288, 0.8605, 0.4913], ["O", 0.0537, 0.9087, 0.8155], ["O", 0.4161, 0.118, 0.812], ["Al", 0.1033, 0.9403, 0.7618], ["Al", 0.9481, 0.3803, 0.8572], ["Al", 0.7503, 0.5077, 0.9046], ["O", 0.5174, 0.6624, 0.6786], ["O", 0.6074, 0.7828, 0.8384], ["Al", 0.5702, 0.7054, 0.6253], ["O", 0.4602, 0.8093, 0.7502], ["Al", 0.839, 0.6652, 0.6088], ["O", 0.934, 0.347, 0.5454], ["O", 0.2149, 0.3972, 0.6318], ["Al", 0.4467, 0.5517, 0.557], ["Al", 0.2821, 0.512, 0.7482], ["O", 0.6934, 0.3533, 0.9107], ["O", 0.0051, 0.3712, 0.6575], ["N", 0.005, 0.2629, 0.8831], ["O", 0.7323, 0.6631, 0.7246], ["Al", 0.2685, 0.0742, 0.9138], ["O", 0.5626, 0.3078, 0.8262], ["Al", 0.7389, 0.933, 0.6854], ["O", 0.6707, 0.1189, 0.4639], ["Al", 0.1952, 0.8897, 0.679], ["O", 0.8358, 0.287, 0.9765], ["O", 0.727, 0.3302, 0.5062], ["Al", 0.7466, 0.2366, 0.9402], ["Al", 0.4682, 0.7379, 0.8024], ["Al", 0.1929, 0.1673, 0.5387], ["O", 0.3609, 0.4536, 0.5829], ["O", 0.3004, 0.2308, 0.5713], ["Al", 0.7171, 0.5871, 0.7728], ["Al", 0.3305, 0.7408, 0.5951], ["O", 0.6419, 0.1794, 0.6309], ["Al", 0.1795, 0.6668, 0.8189], ["O", 0.6478, 0.4439, 0.7603], ["Al", 0.9068, 0.962, 0.8122], ["O", 0.1223, 0.7609, 0.6672], ["O", 0.0325, 0.9782, 0.6334], ["O", 0.0272, 0.6498, 0.8207], ["Al", 0.4366, 0.1352, 0.7594], ["O", 0.5266, 0.0199, 0.7508], ["O", 0.9602, 0.0153, 0.7621], ["Al", 0.4171, 0.1507, 0.5491], ["Al", 0.1274, 0.663, 0.7162], ["Al", 0.1897, 0.6106, 0.8974], ["N", 0.0175, 0.9848, 0.8969], ["Al", 0.3797, 0.2887, 0.7066], ["O", 0.629, 0.5079, 0.8688], ["O", 0.0499, 0.1764, 0.9592], ["N", 0.9445, 0.8936, 0.967], ["Al", 0.9959, 0.5655, 0.7766], ["O", 0.4168, 0.4166, 0.8792], ["Al", 0.1296, 0.9082, 0.8637], ["O", 0.781, 0.9836, 0.635], ["N", 0.9345, 0.1493, 0.684], ["O", 0.3088, 0.714, 0.7948], ["O", 0.8032, 0.1163, 0.91], ["Al", 0.3305, 0.3275, 0.6101], ["O", 0.8863, 0.609, 0.658], ["O", 0.4856, 0.2777, 0.7459], ["Al", 0.8914, 0.3641, 0.7846], ["Al", 0.6681, 0.01, 0.7675], ["N", 0.7505, 0.1263, 0.5511], ["O", 0.8548, 0.4808, 0.7545], ["Al", 0.5406, 0.1511, 0.8411], ["N", 0.1087, 0.4775, 0.9257], ["O", 0.1074, 0.5193, 0.6941], ["N", 0.5119, 0.7702, 0.9083], ["O", 0.9138, 0.3277, 0.4533], ["Al", 0.1801, 0.5117, 0.4999], ["O", 0.4593, 0.63, 0.8427], ["Al", 0.087, 0.7314, 0.6152], ["O", 0.548, 0.6043, 0.5885], ["Al", 0.3306, 0.9895, 0.8214], ["Al", 0.5289, 0.1034, 0.9236], ["N", 0.8254, 0.2471, 0.7579], ["O", 0.2462, 0.2348, 0.9139], ["O", 0.1543, 0.5695, 0.769], ["O", 0.9518, 0.7031, 0.9016], ["O", 0.4957, 0.2237, 0.8908], ["O", 0.7467, 0.0394, 0.7231], ["O", 0.8337, 0.5267, 0.9507], ["Al", 0.3029, 0.113, 0.6713], ["O", 0.2337, 0.5509, 0.8504], ["O", 0.2904, 0.6399, 0.9353], ["O", 0.4254, 0.3347, 0.9621], ["O", 0.7116, 0.6639, 0.9039], ["O", 0.0052, 0.4279, 0.8081], ["O", 0.1938, 0.9998, 0.9531], ["Al", 0.3731, 0.5117, 0.8403], ["Al", 0.8617, 0.6951, 0.7018], ["O", 0.1498, 0.798, 0.7433], ["O", 0.3471, 0.667, 0.5489], ["O", 0.4562, 0.0684, 0.5923], ["Al", 0.8794, 0.1148, 0.7316], ["O", 0.0808, 0.5829, 0.6159], ["Al", 0.6334, 0.1118, 0.5166], ["O", 0.1196, 0.0621, 0.5609], ["N", 0.1871, 0.8068, 0.5798], ["O", 0.2967, 0.6336, 0.7158], ["N", 0.4017, 0.2532, 0.6526], ["O", 0.292, 0.4319, 0.4753], ["O", 0.1861, 0.6581, 0.4904], ["Al", 0.9719, 0.5733, 0.9352], ["N", 0.0288, 0.4838, 0.4908], ["O", 0.313, 0.1088, 0.5122], ["Al", 0.0045, 0.5198, 0.6561], ["O", 0.128, 0.9939, 0.709], ["Al", 0.0472, 0.018, 0.9511], ["O", 0.8607, 0.8413, 0.6851], ["O", 0.3987, 0.061, 0.9409], ["Al", 0.8905, 0.2777, 0.6608], ["Al", 0.75, 0.7983, 0.8252], ["O", 0.1695, 0.7513, 0.8693], ["Al", 0.7337, 0.9847, 0.8934], ["O", 0.5743, 0.6526, 0.7728], ["Al", 0.6005, 0.3664, 0.5311], ["Al", 0.7522, 0.3747, 0.7281], ["Al", 0.5715, 0.3714, 0.8759], ["N", 0.524, 0.4947, 0.5112], ["O", 0.8819, 0.5757, 0.5698], ["Al", 0.9878, 0.4966, 0.5468], ["Al", 0.1498, 0.9631, 0.5963], ["Al", 0.378, 0.3074, 0.9142], ["N", 0.4442, 0.8057, 0.6221], ["N", 0.8283, 0.886, 0.8635], ["O", 0.2722, 0.3876, 0.7166], ["Al", 0.5851, 0.6545, 0.8712], ["N", 0.7978, 0.6549, 0.8142], ["O", 0.8345, 0.2438, 0.611], ["Al", 0.7843, 0.1982, 0.8099], ["N", 0.6156, 0.6759, 0.9838], ["N", 0.7601, 0.3598, 0.6753], ["N", 0.2531, 0.9877, 0.6378], ["O", 0.3285, 0.1524, 0.724], ["Al", 0.2362, 0.7569, 0.5262], ["Al", 0.9077, 0.8979, 0.637], ["O", 0.7148, 0.7329, 0.6226], ["O", 0.1707, 0.2024, 0.6711], ["Al", 0.4806, 0.9237, 0.7109], ["O", 0.0547, 0.6516, 0.9732], ["Al", 0.9242, 0.8543, 0.9088], ["O", 0.1491, 0.0947, 0.4426], ["O", 0.6174, 0.1697, 0.9605], ["O", 0.6759, 0.3683, 0.5787], ["N", 0.4578, 0.0284, 0.6712], ["O", 0.944, 0.7802, 0.6073], ["Al", 0.6464, 0.7579, 0.9391], ["Al", 0.4065, 0.953, 0.626], ["Al", 0.3711, 0.9796, 0.4963], ["O", 0.658, 0.1194, 0.8056], ["Al", 0.5245, 0.3833, 0.7813], ["O", 0.4297, 0.8791, 0.8275], ["Al", 0.3009, 0.8083, 0.7526], ["O", 0.331, 0.8402, 0.6971], ["Al", 0.7565, 0.1073, 0.6045], ["Al", 0.9078, 0.6439, 0.8527], ["O", 0.9769, 0.6612, 0.7336], ["Al", 0.5045, 0.1417, 0.639], ["O", 0.8809, 0.1019, 0.8321], ["Al", 0.1518, 0.363, 0.6779], ["O", 0.8916, 0.5071, 0.8786], ["O", 0.8214, 0.3295, 0.8316], ["Al", 0.2204, 0.5193, 0.6012], ["O", 0.1273, 0.2573, 0.5036], ["Al", 0.9425, 0.1228, 0.8816], ["Al", 0.5869, 0.7166, 0.7232], ["O", 0.3923, 0.8212, 0.9842], ["Al", 0.105, 0.2986, 0.9213], ["O", 0.3899, 0.4633, 0.7874], ["N", 0.5185, 0.0049, 0.5045], ["Al", 0.7983, 0.2789, 0.5535], ["N", 0.5847, 0.0237, 0.8789], ["O", 0.296, 0.6321, 0.6301], ["O", 0.2616, 0.9512, 0.7756], ["O", 0.7122, 0.8978, 0.9388], ["Al", 0.6999, 0.3199, 0.628], ["Al", 0.9984, 0.3292, 0.4972], ["O", 0.7625, 0.91, 0.7889], ["Al", 0.5207, 0.8808, 0.8688], ["O", 0.6181, 0.8583, 0.7013], ["Al", 0.3932, 0.7426, 0.9401], ["Al", 0.3701, 0.6959, 0.6729], ["N", 0.2511, 0.0024, 0.8667], ["O", 0.1476, 0.4994, 0.5533], ["O", 0.5296, 0.2323, 0.5312]]}, "definitions": "The barrier for holes is the channel's valence edge less the insulator's, and that for electrons is the insulator's conduction edge less the channel's. By our own rule, the glass's valence edge passes over one filled level for every 20 anions, which in oxides usually puts it 0.2 to 0.7 eV under the highest, and with nitrogen can put it further. Its conduction edge passes over up to as many empty levels that are spread over fewer than ten atoms.", "run_times": ["r²SCAN and HSE06 on the channel's crystal in our DFT code (8 atoms): 279 s on 16 vCPUs (AMD EPYC).", "melt, quench and vibrations of the glass with PET-MAD, 6 runs (130 atoms): 1,934 to 3,005 s each on 4 vCPUs (AMD EPYC).", "r²SCAN relaxation of the glass in our DFT code, 6 runs (130 atoms): 76 to 394 s each on 16 vCPUs (AMD EPYC, Intel Xeon).", "levels of the glass in our DFT code, once with HSE06 and twice with dielectric-dependent PBE0, 6 runs (130 atoms): 138 to 437 s each on 16 vCPUs (AMD EPYC, Intel Xeon).", "melt and quench of the insulator on the channel with PET-MAD, 10 runs (276 atoms): 1,224 to 3,676 s each on 16 vCPUs (AMD EPYC).", "r²SCAN relaxation of the stack in our DFT code, 10 runs (276 atoms): 191 to 1,202 s each on 16 vCPUs (AMD EPYC, Intel Xeon)."]}